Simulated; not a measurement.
{"formula": "La3Zn2In3", "space_group": "Cmcm", "property": "orbital make-up of the electronic states", "method": {"name": "r²SCAN, with Löwdin's projections of the states", "program": "our DFT code", "known_error": "In our tests on 61 crystals, our DFT code and VASP agreed within 0.05 eV on a centre and 1 point on a share nine times in ten, but another choice of orbitals often changes a share by 10 to 60% of itself, and typically moves a centre by 0.1 eV, or by 0.3 for an early metal's d and 0.7 for a metal's p."}, "notes": ["Our DFT code projects the states on free atoms' orbitals, made orthogonal by Löwdin's method, and our own script averages over energy, so counts and shares are approximate.", "A shell's centre is the mean energy of the middle 80% of its filled states, over all its element's atoms, and its marks are the means around their 10% and 90% points. Its count includes its share of the bonds, so a formally empty shell has one too.", "In our tests against measurement (in arXiv:1505.05245 and arXiv:2007.11150), r²SCAN put the d states of Zn and Cd 1.6 to 3.2 eV too high.", "Energies are from the Fermi level, and states are counted down to −12 eV, or −17 for La 5d, Zn 3d, In 5s and In 5p. A shell may have gaps between its marks, so its centre is a mean and needn't be a level. Weight in a distant band can pull a mark far out, and the centre too.", "Densities of states are of both spins, and are converged to about 5%, except beside narrow peaks and in dips. Those at the Fermi level are averaged over about 0.1 eV, so beside a steep edge they take in its tail.", "The rest of the states lies in shells that aren't named, such as most elements' outer s, or in no orbital, as between the atoms. Most metals' empty p shells aren't projected on, so their neighbours' counts and shares take in part of that weight.", "The d shell of La is wide enough to take in part of the neighbours' states, so its weight in the filled states and at the Fermi level can be too high.", "The f shell of La is empty in the free atom, so its count is mixed in from other states, and its weight in the filled states and at the Fermi level depends much on the projection.", "These states are calculated without spin–orbit coupling, which would split In 5p."], "values": {"filled_shells": {"La 5d": {"electrons_per_atom": 2.2, "centre_eV": -1.85, "lower_mark_eV": -5.6, "upper_mark_eV": -0.4}, "La 4f": {"electrons_per_atom": 0.1, "centre_eV": -1.16, "lower_mark_eV": -3.8, "upper_mark_eV": -0.3}, "Zn 3d": {"electrons_per_atom": 9.9, "centre_eV": -7.33, "lower_mark_eV": -7.5, "upper_mark_eV": -7.2}, "In 5s": {"electrons_per_atom": 1.2, "centre_eV": -5.64, "lower_mark_eV": -7.6, "upper_mark_eV": -2.7}, "In 5p": {"electrons_per_atom": 2.5, "centre_eV": -1.83, "lower_mark_eV": -5.1, "upper_mark_eV": -0.5}}, "states_at_the_fermi_level_per_eV_per_atom": 0.41, "mean_states_per_eV_per_atom_in_ranges_from_the_fermi_level": {"−1.5 to 0 eV": 0.72, "−0.3 to 0 eV": 0.33, "0 to 0.3 eV": 0.88, "0 to 1.5 eV": 0.82}, "shares_at_the_fermi_level_percent": {"La 5d": 69, "In 5p": 15, "La 4f": 5, "In 5s": 1, "the rest": 9}, "states_at_the_fermi_level_per_eV_per_atom_of_its_element": {"La 5d": 0.76, "La 4f": 0.055, "Zn 3d": 0.008, "In 5s": 0.014, "In 5p": 0.17}}, "structure": {"cell": {"a": 4.81, "b": 11.346, "c": 15.921}, "sites": [["La", "4c", 0, 0.1296, 0.25], ["La", "8f", 0, 0.4009, 0.1064], ["Zn", "8f", 0, 0.2972, 0.6003], ["In", "4c", 0, 0.8334, 0.25], ["In", "8f", 0, 0.1178, 0.0385]], "relaxed_in": "r²SCAN", "starting_structure": "a calculated one from the Alexandria database"}, "ground_state": {"method": "r²SCAN", "program": "our DFT code", "energy_above_hull_meV_per_atom": 32, "magnetic_order": "none"}, "notes_on_the_results": {"notes": ["Within 1.5 eV of the Fermi level the density of states, per eV and atom and averaged over about 0.1 eV, is highest (1.96) at the upper end of that range. Within 1.5 eV of the Fermi level it is lowest (0.28) at +0.65 eV."]}, "run_times": {"this_property": ["Our DFT code, r²SCAN single point with density of states (16 atoms, 192 k-points, 1,125-point k-mesh for the density of states): 1.9 min on 16 vCPUs (AMD EPYC)."]}}